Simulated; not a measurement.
{"material": "amorphous Ti₀.₇Sm₀.₃O₁.₈₅ on 4H-SiC", "family": "amorphous insulators on GaN and silicon carbide", "design": {"channel": "4H-SiC", "host": "Ti", "guest": "Sm", "share": 0.3, "nitrogen": 0}, "what": "one periodic stack of amorphous Ti₀.₇Sm₀.₃O₁.₈₅ and 4H-SiC(0001), with two interfaces", "formula": "Sm10Ti23C120H24O73Si120", "method": "Quenched from the melt with the learned potential PET-MAD, and partly relaxed in r²SCAN (our DFT code) with the channel's inner planes held. The barriers use this stack's line-up, HSE06 edges for the channel, and dielectric-dependent PBE0 edges for the vibrating glass. The channel is two mirrored halves, whose backs are capped with hydrogen and face each other across a gap.", "check_against_measurements": {"summary": "Barriers for holes were compared with 18 photoemission values from three groups, mostly of simple oxides on GaN. A change of insulator within one group's values was 0.63 eV off, against 1.03 eV for predicting no change, but among the metal oxides alone it was hardly better than predicting no change. Barriers for electrons failed the same check (1.6 eV off, no better than no change), and oxynitrides, the interface's own dipole and the other properties are unchecked.", "properties": {"barrier for holes": {"bar": "missed, with an error in a change of 0.63 eV, where 0.5 was allowed and predicting no change gives 1.03", "least_change_taken_as_resolved": "0.65 eV"}}, "failed": {"barrier for electrons": "an error in a change of 1.63 eV, against a bar of 0.50 and 1.60 for predicting no change"}}, "known_limit": "Against 12 measured cases on GaN and SiC, ten of this method's conduction edges were within about 0.8 eV, as often high as low. MgO's was about 3 eV too low, and that of an oxide of Al and Ti 1.5 eV too high. So a change in the barrier for electrons between insulators was no better than predicting none. Where our DFT code holds a lanthanide's 4f shell in the core, it uses pslibrary's PAW files with an added f projector. That projector was set by agreement with VASP, so a repeat in VASP isn't wholly independent.", "caveats": ["The learned potential treated Sm as Y. DFT has Sm with its 4f shell in the core, so the edges leave out any 4f levels.", "By our own rule, a cell is partly crystallised if its cations' strongest Bragg peak is over half a perfect crystal's. Glassy ones have 0.15 to 0.4 of it, and some lie between.", "The hybrid's gaps of these glasses can miss those of real films by about 2 eV either way. Silica's is 9.9 eV against a measured 8.9 (Afanas'ev and Stesmans, 2000), and MgO's barriers on GaN are 2.3 eV for holes and 0.1 for electrons, against a measured 1.2 and 2.8 (Supardan and colleagues, 2019)."], "quench_ps": 13.8, "partly_crystallised": false, "strongest_bragg_peak_of_the_cations": 0.277, "barriers_ev": {"electrons": -0.408, "holes": 2.073}, "r2scan_gap_at_one_k_point_ev": 1.605, "largest_force_left_ev_angstrom": 0.479, "structure_from_learned_potential": {"lattice_angstrom": [[9.228, 5.328, 0.0], [-9.228, 5.328, 0.0], [0.0, 0.0, 43.569]], "sites_fractional": [["Si", 0.0016, 0.5008, 0.6287], ["Si", 0.163, 0.8341, 0.6299], ["Si", 0.0016, 0.0042, 0.6292], ["Si", 0.1723, 0.3339, 0.6303], ["Si", 0.3344, 0.6728, 0.6275], ["Si", 0.3326, 0.1662, 0.6292], ["Si", 0.5015, 0.5044, 0.629], ["Si", 0.6709, 0.8356, 0.6303], ["Si", 0.5, 0.9996, 0.6289], ["Si", 0.6694, 0.3335, 0.6301], ["Si", 0.8308, 0.6667, 0.6303], ["Si", 0.8345, 0.1682, 0.6287], ["C", 0.166, 0.6681, 0.6144], ["C", 0.3328, 0.9998, 0.615], ["C", 0.1692, 0.1694, 0.6141], ["C", 0.3341, 0.503, 0.6149], ["C", 0.5034, 0.8351, 0.6144], ["C", 0.5025, 0.3358, 0.6161], ["C", 0.6671, 0.6683, 0.6146], ["C", 0.8333, 0.0019, 0.6144], ["C", 0.6668, 0.1675, 0.6147], ["C", 0.8344, 0.5011, 0.6152], ["C", 0.9971, 0.8337, 0.6151], ["C", 0.0044, 0.3347, 0.6153], ["Si", 0.1662, 0.6668, 0.5712], ["Si", 0.3329, 0.9998, 0.5716], ["Si", 0.1669, 0.1672, 0.5713], ["Si", 0.3332, 0.5002, 0.5714], ["Si", 0.501, 0.8337, 0.5712], ["Si", 0.5007, 0.3339, 0.5719], ["Si", 0.6669, 0.6672, 0.5714], ["Si", 0.8329, 0.0, 0.5714], ["Si", 0.6665, 0.1668, 0.5714], ["Si", 0.8334, 0.5003, 0.5716], ["Si", 0.9991, 0.8332, 0.5718], ["Si", 0.0011, 0.3334, 0.5716], ["C", 0.1667, 0.5, 0.5569], ["C", 0.3333, 0.8333, 0.5569], ["C", 0.1667, 1.0, 0.5569], ["C", 0.3333, 0.3333, 0.5569], ["C", 0.5, 0.6667, 0.5569], ["C", 0.5, 0.1667, 0.5569], ["C", 0.6667, 0.5, 0.5569], ["C", 0.8333, 0.8333, 0.5569], ["C", 0.6667, 1.0, 0.5569], ["C", 0.8333, 0.3333, 0.5569], ["C", 0.0, 0.6667, 0.5569], ["C", 0.0, 0.1667, 0.5569], ["Si", 0.1667, 0.5, 0.5134], ["Si", 0.3333, 0.8333, 0.5134], ["Si", 0.1667, 1.0, 0.5134], ["Si", 0.3333, 0.3333, 0.5134], ["Si", 0.5, 0.6667, 0.5134], ["Si", 0.5, 0.1667, 0.5134], ["Si", 0.6667, 0.5, 0.5134], ["Si", 0.8333, 0.8333, 0.5134], ["Si", 0.6667, 1.0, 0.5134], ["Si", 0.8333, 0.3333, 0.5134], ["Si", 0.0, 0.6667, 0.5134], ["Si", 0.0, 0.1667, 0.5134], ["C", 0.1667, 0.6667, 0.4989], ["C", 0.3333, 0.0, 0.4989], ["C", 0.1667, 0.1667, 0.4989], ["C", 0.3333, 0.5, 0.4989], ["C", 0.5, 0.8333, 0.4989], ["C", 0.5, 0.3333, 0.4989], ["C", 0.6667, 0.6667, 0.4989], ["C", 0.8333, 0.0, 0.4989], ["C", 0.6667, 0.1667, 0.4989], ["C", 0.8333, 0.5, 0.4989], ["C", 0.0, 0.8333, 0.4989], ["C", 0.0, 0.3333, 0.4989], ["Si", 0.1667, 0.6667, 0.4556], ["Si", 0.3333, 0.0, 0.4556], ["Si", 0.1667, 0.1667, 0.4556], ["Si", 0.3333, 0.5, 0.4556], ["Si", 0.5, 0.8333, 0.4556], ["Si", 0.5, 0.3333, 0.4556], ["Si", 0.6667, 0.6667, 0.4556], ["Si", 0.8333, 0.0, 0.4556], ["Si", 0.6667, 0.1667, 0.4556], ["Si", 0.8333, 0.5, 0.4556], ["Si", 0.0, 0.8333, 0.4556], ["Si", 0.0, 0.3333, 0.4556], ["C", 1.0, 0.5, 0.4413], ["C", 0.1667, 0.8333, 0.4413], ["C", 0.0, 0.0, 0.4413], ["C", 0.1667, 0.3333, 0.4413], ["C", 0.3333, 0.6667, 0.4413], ["C", 0.3333, 0.1667, 0.4413], ["C", 0.5, 0.5, 0.4413], ["C", 0.6667, 0.8333, 0.4413], ["C", 0.5, 1.0, 0.4413], ["C", 0.6667, 0.3333, 0.4413], ["C", 0.8333, 0.6667, 0.4413], ["C", 0.8333, 0.1667, 0.4413], ["Si", 1.0, 0.5, 0.3978], ["Si", 0.1667, 0.8333, 0.3978], ["Si", 0.0, 0.0, 0.3978], ["Si", 0.1667, 0.3333, 0.3978], ["Si", 0.3333, 0.6667, 0.3978], ["Si", 0.3333, 0.1667, 0.3978], ["Si", 0.5, 0.5, 0.3978], ["Si", 0.6667, 0.8333, 0.3978], ["Si", 0.5, 1.0, 0.3978], ["Si", 0.6667, 0.3333, 0.3978], ["Si", 0.8333, 0.6667, 0.3978], ["Si", 0.8333, 0.1667, 0.3978], ["C", 0.1667, 0.6667, 0.3833], ["C", 0.3333, 0.0, 0.3833], ["C", 0.1667, 0.1667, 0.3833], ["C", 0.3333, 0.5, 0.3833], ["C", 0.5, 0.8333, 0.3833], ["C", 0.5, 0.3333, 0.3833], ["C", 0.6667, 0.6667, 0.3833], ["C", 0.8333, 0.0, 0.3833], ["C", 0.6667, 0.1667, 0.3833], ["C", 0.8333, 0.5, 0.3833], ["C", 0.0, 0.8333, 0.3833], ["C", 0.0, 0.3333, 0.3833], ["H", 0.1667, 0.6667, 0.3588], ["H", 0.3333, 0.0, 0.3588], ["H", 0.1667, 0.1667, 0.3588], ["H", 0.3333, 0.5, 0.3588], ["H", 0.5, 0.8333, 0.3588], ["H", 0.5, 0.3333, 0.3588], ["H", 0.6667, 0.6667, 0.3588], ["H", 0.8333, 0.0, 0.3588], ["H", 0.6667, 0.1667, 0.3588], ["H", 0.8333, 0.5, 0.3588], ["H", 0.0, 0.8333, 0.3588], ["H", 0.0, 0.3333, 0.3588], ["Si", 0.9975, 0.4995, 0.9983], ["Si", 0.1663, 0.8333, 0.9998], ["Si", 0.9964, 0.9998, 0.0014], ["Si", 0.1729, 0.3388, 0.9994], ["Si", 0.3362, 0.6679, 0.0001], ["Si", 0.3324, 0.1667, 1.0], ["Si", 0.5012, 0.5046, 0.9991], ["Si", 0.6681, 0.8348, 0.9996], ["Si", 0.5012, 0.0014, 0.0005], ["Si", 0.6669, 0.332, 0.0003], ["Si", 0.8336, 0.6642, 0.0001], ["Si", 0.8311, 0.1668, 0.9995], ["C", 0.1661, 0.6661, 0.013], ["C", 0.333, 0.0003, 0.0143], ["C", 0.1665, 0.1683, 0.0142], ["C", 0.3359, 0.5022, 0.015], ["C", 0.5007, 0.8346, 0.0143], ["C", 0.4998, 0.3348, 0.0129], ["C", 0.668, 0.6669, 0.0143], ["C", 0.8327, 0.0021, 0.0148], ["C", 0.6668, 0.1676, 0.0151], ["C", 0.833, 0.4985, 0.0146], ["C", 0.9993, 0.8328, 0.0145], ["C", 0.0019, 0.3346, 0.0131], ["Si", 0.1663, 0.6663, 0.0572], ["Si", 0.3331, 1.0, 0.0577], ["Si", 0.1666, 0.1672, 0.0577], ["Si", 0.3339, 0.5004, 0.0579], ["Si", 0.5001, 0.8335, 0.0576], ["Si", 0.4999, 0.3337, 0.0573], ["Si", 0.6667, 0.6665, 0.0575], ["Si", 0.8331, 0.0005, 0.0578], ["Si", 0.6669, 0.1669, 0.058], ["Si", 0.8333, 0.4995, 0.0577], ["Si", 0.9997, 0.833, 0.0578], ["Si", 0.0005, 0.3337, 0.0571], ["C", 0.1667, 0.5, 0.0721], ["C", 0.3333, 0.8333, 0.0721], ["C", 0.1667, 1.0, 0.0721], ["C", 0.3333, 0.3333, 0.0721], ["C", 0.5, 0.6667, 0.0721], ["C", 0.5, 0.1667, 0.0721], ["C", 0.6667, 0.5, 0.0721], ["C", 0.8333, 0.8333, 0.0721], ["C", 0.6667, 1.0, 0.0721], ["C", 0.8333, 0.3333, 0.0721], ["C", 0.0, 0.6667, 0.0721], ["C", 0.0, 0.1667, 0.0721], ["Si", 0.1667, 0.5, 0.1156], ["Si", 0.3333, 0.8333, 0.1156], ["Si", 0.1667, 1.0, 0.1156], ["Si", 0.3333, 0.3333, 0.1156], ["Si", 0.5, 0.6667, 0.1156], ["Si", 0.5, 0.1667, 0.1156], ["Si", 0.6667, 0.5, 0.1156], ["Si", 0.8333, 0.8333, 0.1156], ["Si", 0.6667, 1.0, 0.1156], ["Si", 0.8333, 0.3333, 0.1156], ["Si", 0.0, 0.6667, 0.1156], ["Si", 0.0, 0.1667, 0.1156], ["C", 0.1667, 0.6667, 0.1301], ["C", 0.3333, 0.0, 0.1301], ["C", 0.1667, 0.1667, 0.1301], ["C", 0.3333, 0.5, 0.1301], ["C", 0.5, 0.8333, 0.1301], ["C", 0.5, 0.3333, 0.1301], ["C", 0.6667, 0.6667, 0.1301], ["C", 0.8333, 0.0, 0.1301], ["C", 0.6667, 0.1667, 0.1301], ["C", 0.8333, 0.5, 0.1301], ["C", 0.0, 0.8333, 0.1301], ["C", 0.0, 0.3333, 0.1301], ["Si", 0.1667, 0.6667, 0.1734], ["Si", 0.3333, 0.0, 0.1734], ["Si", 0.1667, 0.1667, 0.1734], ["Si", 0.3333, 0.5, 0.1734], ["Si", 0.5, 0.8333, 0.1734], ["Si", 0.5, 0.3333, 0.1734], ["Si", 0.6667, 0.6667, 0.1734], ["Si", 0.8333, 0.0, 0.1734], ["Si", 0.6667, 0.1667, 0.1734], ["Si", 0.8333, 0.5, 0.1734], ["Si", 0.0, 0.8333, 0.1734], ["Si", 0.0, 0.3333, 0.1734], ["C", 1.0, 0.5, 0.1877], ["C", 0.1667, 0.8333, 0.1877], ["C", 0.0, 0.0, 0.1877], ["C", 0.1667, 0.3333, 0.1877], ["C", 0.3333, 0.6667, 0.1877], ["C", 0.3333, 0.1667, 0.1877], ["C", 0.5, 0.5, 0.1877], ["C", 0.6667, 0.8333, 0.1877], ["C", 0.5, 1.0, 0.1877], ["C", 0.6667, 0.3333, 0.1877], ["C", 0.8333, 0.6667, 0.1877], ["C", 0.8333, 0.1667, 0.1877], ["Si", 1.0, 0.5, 0.2312], ["Si", 0.1667, 0.8333, 0.2312], ["Si", 0.0, 0.0, 0.2312], ["Si", 0.1667, 0.3333, 0.2312], ["Si", 0.3333, 0.6667, 0.2312], ["Si", 0.3333, 0.1667, 0.2312], ["Si", 0.5, 0.5, 0.2312], ["Si", 0.6667, 0.8333, 0.2312], ["Si", 0.5, 1.0, 0.2312], ["Si", 0.6667, 0.3333, 0.2312], ["Si", 0.8333, 0.6667, 0.2312], ["Si", 0.8333, 0.1667, 0.2312], ["C", 0.1667, 0.6667, 0.2456], ["C", 0.3333, 0.0, 0.2456], ["C", 0.1667, 0.1667, 0.2456], ["C", 0.3333, 0.5, 0.2456], ["C", 0.5, 0.8333, 0.2456], ["C", 0.5, 0.3333, 0.2456], ["C", 0.6667, 0.6667, 0.2456], ["C", 0.8333, 0.0, 0.2456], ["C", 0.6667, 0.1667, 0.2456], ["C", 0.8333, 0.5, 0.2456], ["C", 0.0, 0.8333, 0.2456], ["C", 0.0, 0.3333, 0.2456], ["H", 0.1667, 0.6667, 0.2702], ["H", 0.3333, 0.0, 0.2702], ["H", 0.1667, 0.1667, 0.2702], ["H", 0.3333, 0.5, 0.2702], ["H", 0.5, 0.8333, 0.2702], ["H", 0.5, 0.3333, 0.2702], ["H", 0.6667, 0.6667, 0.2702], ["H", 0.8333, 0.0, 0.2702], ["H", 0.6667, 0.1667, 0.2702], ["H", 0.8333, 0.5, 0.2702], ["H", 0.0, 0.8333, 0.2702], ["H", 0.0, 0.3333, 0.2702], ["Ti", 0.9465, 0.575, 0.8451], ["O", 0.0065, 0.0234, 0.6654], ["O", 0.2862, 0.9025, 0.7893], ["O", 0.1488, 0.8198, 0.6664], ["O", 0.1954, 0.5268, 0.9116], ["Sm", 0.8685, 0.0183, 0.7014], ["O", 0.9795, 0.4925, 0.9606], ["O", 0.163, 0.8445, 0.9619], ["O", 0.7126, 0.53, 0.9112], ["Ti", 0.4662, 0.8631, 0.6981], ["O", 0.4247, 0.1853, 0.8431], ["O", 0.9573, 0.6947, 0.8098], ["O", 0.6303, 0.977, 0.7194], ["O", 0.5861, 0.746, 0.8537], ["Ti", 0.2608, 0.4904, 0.7514], ["O", 0.6865, 0.4675, 0.785], ["O", 0.8764, 0.2348, 0.7212], ["O", 0.0257, 0.639, 0.8836], ["O", 0.0552, 0.7724, 0.7522], ["O", 0.7525, 0.4996, 0.8489], ["O", 0.6679, 0.0146, 0.9078], ["O", 0.3302, 0.4097, 0.7227], ["O", 0.6872, 0.3296, 0.668], ["Ti", 0.8401, 0.3414, 0.6897], ["O", 0.6777, 0.2457, 0.8256], ["O", 0.8226, 0.1712, 0.9622], ["O", 0.8123, 0.3252, 0.9113], ["O", 0.4461, 0.2353, 0.7876], ["Ti", 0.9467, 0.3717, 0.753], ["Sm", 0.7969, 0.206, 0.8637], ["Ti", 0.1858, 0.5009, 0.8168], ["Ti", 0.5404, 0.8622, 0.8851], ["O", 0.5113, 0.0167, 0.9632], ["Ti", 0.5653, 0.332, 0.7511], ["O", 0.5172, 0.1566, 0.9086], ["Ti", 0.4532, 0.5446, 0.8665], ["O", 0.4941, 0.5157, 0.9612], ["O", 0.9774, 0.1911, 0.8908], ["Sm", 0.2514, 0.0166, 0.7498], ["O", 0.2069, 0.5616, 0.7192], ["Sm", 0.7338, 0.7375, 0.9281], ["O", 0.4984, 0.9867, 0.6661], ["Sm", 0.3628, 0.2065, 0.8894], ["O", 0.8629, 0.877, 0.8905], ["O", 0.6441, 0.5186, 0.7282], ["Sm", 0.9866, 0.1325, 0.7922], ["O", 0.3345, 0.6831, 0.6659], ["Sm", 0.0063, 0.3222, 0.9323], ["O", 0.0888, 0.5414, 0.7786], ["Ti", 0.9955, 0.0438, 0.8758], ["Ti", 0.1994, 0.6424, 0.8802], ["O", 0.3789, 0.4148, 0.8993], ["O", 0.1723, 0.3207, 0.8178], ["O", 0.1717, 0.675, 0.8317], ["O", 0.3525, 0.8192, 0.8882], ["Sm", 0.4776, 0.0406, 0.8163], ["Ti", 0.2625, 0.2249, 0.6992], ["O", 0.6688, 0.3274, 0.9618], ["Ti", 0.1204, 0.7279, 0.7901], ["O", 0.4955, 0.6859, 0.7112], ["O", 0.8079, 0.7959, 0.7204], ["Sm", 0.8129, 0.6874, 0.7647], ["Ti", 0.6349, 0.1405, 0.934], ["O", 0.4026, 0.2182, 0.7253], ["O", 0.327, 0.1672, 0.6663], ["O", 0.1671, 0.0937, 0.7895], ["O", 0.1675, 0.1171, 0.8513], ["O", 0.3145, 0.1543, 0.9619], ["O", 0.2929, 0.5529, 0.8551], ["Ti", 0.613, 0.3722, 0.8222], ["O", 0.1467, 0.0413, 0.9063], ["O", 0.344, 0.6594, 0.9626], ["O", 0.1205, 0.0866, 0.7206], ["O", 0.3379, 0.5733, 0.7892], ["O", 0.2016, 0.3461, 0.6685], ["O", 0.9988, 0.9951, 0.9633], ["O", 0.5089, 0.6832, 0.9077], ["O", 0.85, 0.2435, 0.7824], ["Ti", 0.3641, 0.5398, 0.9358], ["O", 0.497, 0.5197, 0.6672], ["Ti", 0.7084, 0.0743, 0.7557], ["O", 0.0989, 0.3233, 0.7584], ["O", 0.8328, 0.6486, 0.9624], ["Ti", 0.2856, 0.2202, 0.8188], ["O", 0.4624, 0.4301, 0.837], ["O", 0.9943, 0.4912, 0.6671], ["O", 0.1919, 0.3579, 0.9614], ["O", 0.845, 0.0225, 0.7545], ["Sm", 0.0974, 0.6866, 0.7049], ["Ti", 0.1548, 0.9988, 0.9458], ["O", 0.8998, 0.4791, 0.7239], ["O", 0.8396, 0.1821, 0.6663], ["O", 0.6784, 0.8363, 0.9632], ["Ti", 0.3488, 0.5406, 0.6901], ["O", 0.3269, 0.8685, 0.7199], ["O", 0.8055, 0.6505, 0.6677], ["O", 0.611, 0.9617, 0.7905], ["O", 0.643, 0.2216, 0.7473], ["O", 0.863, 0.0441, 0.8378], ["Ti", 0.6762, 0.656, 0.697], ["O", 0.9768, 0.4176, 0.8421], ["Ti", 0.8039, 0.4755, 0.9352], ["Ti", 0.6854, 0.8843, 0.8223], ["O", 0.5906, 0.9824, 0.8506], ["O", 0.7572, 0.8062, 0.7983], ["O", 0.6817, 0.8353, 0.6679]]}, "structure_after_r2scan": {"lattice_angstrom": [[9.228, 5.328, 0.0], [-9.228, 5.328, 0.0], [0.0, 0.0, 43.569]], "sites_fractional": [["Si", 0.9982, 0.4975, 0.6283], ["Si", 0.1621, 0.8338, 0.6291], ["Si", 0.0037, 0.0066, 0.6304], ["Si", 0.1702, 0.3326, 0.6294], ["Si", 0.3321, 0.6689, 0.6272], ["Si", 0.3307, 0.1642, 0.6293], ["Si", 0.4992, 0.5012, 0.6285], ["Si", 0.6688, 0.8327, 0.6296], ["Si", 0.4985, 0.9971, 0.6286], ["Si", 0.6661, 0.3317, 0.6291], ["Si", 0.8288, 0.6643, 0.6299], ["Si", 0.8331, 0.1676, 0.6286], ["C", 0.164, 0.6661, 0.6146], ["C", 0.3325, 0.9992, 0.6148], ["C", 0.1684, 0.1682, 0.614], ["C", 0.3327, 0.5009, 0.6145], ["C", 0.5013, 0.8325, 0.6143], ["C", 0.4997, 0.3331, 0.6158], ["C", 0.6653, 0.6658, 0.6143], ["C", 0.8336, 0.0012, 0.6153], ["C", 0.6654, 0.1657, 0.6146], ["C", 0.8324, 0.4993, 0.6148], ["C", 0.9955, 0.8342, 0.6154], ["C", 0.0023, 0.3329, 0.615], ["Si", 0.1658, 0.6664, 0.5712], ["Si", 0.333, 0.9999, 0.5715], ["Si", 0.1668, 0.1667, 0.5712], ["Si", 0.3331, 0.4999, 0.5711], ["Si", 0.5006, 0.8331, 0.5711], ["Si", 0.5, 0.3332, 0.5716], ["Si", 0.6666, 0.6668, 0.5712], ["Si", 0.8334, 1.0, 0.5716], ["Si", 0.6662, 0.1663, 0.5713], ["Si", 0.8331, 0.5001, 0.5714], ["Si", 0.9987, 0.8336, 0.5719], ["Si", 0.0008, 0.333, 0.5713], ["C", 0.1667, 0.5, 0.5569], ["C", 0.3333, 0.8333, 0.5569], ["C", 0.1667, 1.0, 0.5569], ["C", 0.3333, 0.3333, 0.5569], ["C", 0.5, 0.6667, 0.5569], ["C", 0.5, 0.1667, 0.5569], ["C", 0.6667, 0.5, 0.5569], ["C", 0.8333, 0.8333, 0.5569], ["C", 0.6667, 1.0, 0.5569], ["C", 0.8333, 0.3333, 0.5569], ["C", 0.0, 0.6667, 0.5569], ["C", 0.0, 0.1667, 0.5569], ["Si", 0.1667, 0.5, 0.5134], ["Si", 0.3333, 0.8333, 0.5134], ["Si", 0.1667, 1.0, 0.5134], ["Si", 0.3333, 0.3333, 0.5134], ["Si", 0.5, 0.6667, 0.5134], ["Si", 0.5, 0.1667, 0.5134], ["Si", 0.6667, 0.5, 0.5134], ["Si", 0.8333, 0.8333, 0.5134], ["Si", 0.6667, 1.0, 0.5134], ["Si", 0.8333, 0.3333, 0.5134], ["Si", 0.0, 0.6667, 0.5134], ["Si", 0.0, 0.1667, 0.5134], ["C", 0.1667, 0.6667, 0.4989], ["C", 0.3333, 0.0, 0.4989], ["C", 0.1667, 0.1667, 0.4989], ["C", 0.3333, 0.5, 0.4989], ["C", 0.5, 0.8333, 0.4989], ["C", 0.5, 0.3333, 0.4989], ["C", 0.6667, 0.6667, 0.4989], ["C", 0.8333, 0.0, 0.4989], ["C", 0.6667, 0.1667, 0.4989], ["C", 0.8333, 0.5, 0.4989], ["C", 0.0, 0.8333, 0.4989], ["C", 0.0, 0.3333, 0.4989], ["Si", 0.1667, 0.6667, 0.4556], ["Si", 0.3333, 0.0, 0.4556], ["Si", 0.1667, 0.1667, 0.4556], ["Si", 0.3333, 0.5, 0.4556], ["Si", 0.5, 0.8333, 0.4556], ["Si", 0.5, 0.3333, 0.4556], ["Si", 0.6667, 0.6667, 0.4556], ["Si", 0.8333, 0.0, 0.4556], ["Si", 0.6667, 0.1667, 0.4556], ["Si", 0.8333, 0.5, 0.4556], ["Si", 0.0, 0.8333, 0.4556], ["Si", 0.0, 0.3333, 0.4556], ["C", 1.0, 0.5, 0.4413], ["C", 0.1667, 0.8333, 0.4413], ["C", 0.0, 0.0, 0.4413], ["C", 0.1667, 0.3333, 0.4413], ["C", 0.3333, 0.6667, 0.4413], ["C", 0.3333, 0.1667, 0.4413], ["C", 0.5, 0.5, 0.4413], ["C", 0.6667, 0.8333, 0.4413], ["C", 0.5, 1.0, 0.4413], ["C", 0.6667, 0.3333, 0.4413], ["C", 0.8333, 0.6667, 0.4413], ["C", 0.8333, 0.1667, 0.4413], ["Si", 1.0, 0.5, 0.3978], ["Si", 0.1667, 0.8333, 0.3978], ["Si", 0.0, 0.0, 0.3978], ["Si", 0.1667, 0.3333, 0.3978], ["Si", 0.3333, 0.6667, 0.3978], ["Si", 0.3333, 0.1667, 0.3978], ["Si", 0.5, 0.5, 0.3978], ["Si", 0.6667, 0.8333, 0.3978], ["Si", 0.5, 1.0, 0.3978], ["Si", 0.6667, 0.3333, 0.3978], ["Si", 0.8333, 0.6667, 0.3978], ["Si", 0.8333, 0.1667, 0.3978], ["C", 0.1667, 0.6667, 0.3833], ["C", 0.3333, 0.0, 0.3833], ["C", 0.1667, 0.1667, 0.3833], ["C", 0.3333, 0.5, 0.3833], ["C", 0.5, 0.8333, 0.3833], ["C", 0.5, 0.3333, 0.3833], ["C", 0.6667, 0.6667, 0.3833], ["C", 0.8333, 0.0, 0.3833], ["C", 0.6667, 0.1667, 0.3833], ["C", 0.8333, 0.5, 0.3833], ["C", 0.0, 0.8333, 0.3833], ["C", 0.0, 0.3333, 0.3833], ["H", 0.1667, 0.6667, 0.3588], ["H", 0.3333, 0.0, 0.3588], ["H", 0.1667, 0.1667, 0.3588], ["H", 0.3333, 0.5, 0.3588], ["H", 0.5, 0.8333, 0.3588], ["H", 0.5, 0.3333, 0.3588], ["H", 0.6667, 0.6667, 0.3588], ["H", 0.8333, 0.0, 0.3588], ["H", 0.6667, 0.1667, 0.3588], ["H", 0.8333, 0.5, 0.3588], ["H", 0.0, 0.8333, 0.3588], ["H", 0.0, 0.3333, 0.3588], ["Si", 0.9991, 0.5002, 0.9987], ["Si", 0.1678, 0.8329, 0.0003], ["Si", 0.9972, 0.9983, 0.0005], ["Si", 0.1759, 0.3391, 0.9995], ["Si", 0.3377, 0.6678, 0.0], ["Si", 0.3341, 0.1668, 0.0002], ["Si", 0.503, 0.5036, 0.0005], ["Si", 0.668, 0.8336, 0.9999], ["Si", 0.5016, 0.0023, 0.0001], ["Si", 0.6666, 0.3318, 0.0005], ["Si", 0.8352, 0.6642, 0.0013], ["Si", 0.8318, 0.1665, 0.9995], ["C", 0.1677, 0.6658, 0.0132], ["C", 0.3342, 0.0004, 0.0145], ["C", 0.1669, 0.1671, 0.0137], ["C", 0.3373, 0.5026, 0.0154], ["C", 0.5013, 0.8354, 0.0141], ["C", 0.5005, 0.3341, 0.0136], ["C", 0.6694, 0.6671, 0.0149], ["C", 0.834, 0.0017, 0.0143], ["C", 0.6674, 0.1674, 0.015], ["C", 0.8335, 0.4975, 0.0149], ["C", 0.0008, 0.8332, 0.0147], ["C", 0.0033, 0.3343, 0.0128], ["Si", 0.1667, 0.6663, 0.0573], ["Si", 0.3335, 1.0, 0.0577], ["Si", 0.1664, 0.1668, 0.0575], ["Si", 0.334, 0.5005, 0.0581], ["Si", 0.5, 0.8336, 0.0575], ["Si", 0.5, 0.3334, 0.0576], ["Si", 0.6669, 0.6666, 0.0579], ["Si", 0.8335, 0.0004, 0.0576], ["Si", 0.6669, 0.1667, 0.0579], ["Si", 0.8333, 0.4991, 0.0579], ["Si", 0.9999, 0.8333, 0.0579], ["Si", 0.0007, 0.3335, 0.057], ["C", 0.1667, 0.5, 0.0721], ["C", 0.3333, 0.8333, 0.0721], ["C", 0.1667, 1.0, 0.0721], ["C", 0.3333, 0.3333, 0.0721], ["C", 0.5, 0.6667, 0.0721], ["C", 0.5, 0.1667, 0.0721], ["C", 0.6667, 0.5, 0.0721], ["C", 0.8333, 0.8333, 0.0721], ["C", 0.6667, 1.0, 0.0721], ["C", 0.8333, 0.3333, 0.0721], ["C", 0.0, 0.6667, 0.0721], ["C", 0.0, 0.1667, 0.0721], ["Si", 0.1667, 0.5, 0.1156], ["Si", 0.3333, 0.8333, 0.1156], ["Si", 0.1667, 1.0, 0.1156], ["Si", 0.3333, 0.3333, 0.1156], ["Si", 0.5, 0.6667, 0.1156], ["Si", 0.5, 0.1667, 0.1156], ["Si", 0.6667, 0.5, 0.1156], ["Si", 0.8333, 0.8333, 0.1156], ["Si", 0.6667, 1.0, 0.1156], ["Si", 0.8333, 0.3333, 0.1156], ["Si", 0.0, 0.6667, 0.1156], ["Si", 0.0, 0.1667, 0.1156], ["C", 0.1667, 0.6667, 0.1301], ["C", 0.3333, 0.0, 0.1301], ["C", 0.1667, 0.1667, 0.1301], ["C", 0.3333, 0.5, 0.1301], ["C", 0.5, 0.8333, 0.1301], ["C", 0.5, 0.3333, 0.1301], ["C", 0.6667, 0.6667, 0.1301], ["C", 0.8333, 0.0, 0.1301], ["C", 0.6667, 0.1667, 0.1301], ["C", 0.8333, 0.5, 0.1301], ["C", 0.0, 0.8333, 0.1301], ["C", 0.0, 0.3333, 0.1301], ["Si", 0.1667, 0.6667, 0.1734], ["Si", 0.3333, 0.0, 0.1734], ["Si", 0.1667, 0.1667, 0.1734], ["Si", 0.3333, 0.5, 0.1734], ["Si", 0.5, 0.8333, 0.1734], ["Si", 0.5, 0.3333, 0.1734], ["Si", 0.6667, 0.6667, 0.1734], ["Si", 0.8333, 0.0, 0.1734], ["Si", 0.6667, 0.1667, 0.1734], ["Si", 0.8333, 0.5, 0.1734], ["Si", 0.0, 0.8333, 0.1734], ["Si", 0.0, 0.3333, 0.1734], ["C", 1.0, 0.5, 0.1877], ["C", 0.1667, 0.8333, 0.1877], ["C", 0.0, 0.0, 0.1877], ["C", 0.1667, 0.3333, 0.1877], ["C", 0.3333, 0.6667, 0.1877], ["C", 0.3333, 0.1667, 0.1877], ["C", 0.5, 0.5, 0.1877], ["C", 0.6667, 0.8333, 0.1877], ["C", 0.5, 1.0, 0.1877], ["C", 0.6667, 0.3333, 0.1877], ["C", 0.8333, 0.6667, 0.1877], ["C", 0.8333, 0.1667, 0.1877], ["Si", 1.0, 0.5, 0.2312], ["Si", 0.1667, 0.8333, 0.2312], ["Si", 0.0, 0.0, 0.2312], ["Si", 0.1667, 0.3333, 0.2312], ["Si", 0.3333, 0.6667, 0.2312], ["Si", 0.3333, 0.1667, 0.2312], ["Si", 0.5, 0.5, 0.2312], ["Si", 0.6667, 0.8333, 0.2312], ["Si", 0.5, 1.0, 0.2312], ["Si", 0.6667, 0.3333, 0.2312], ["Si", 0.8333, 0.6667, 0.2312], ["Si", 0.8333, 0.1667, 0.2312], ["C", 0.1667, 0.6667, 0.2456], ["C", 0.3333, 0.0, 0.2456], ["C", 0.1667, 0.1667, 0.2456], ["C", 0.3333, 0.5, 0.2456], ["C", 0.5, 0.8333, 0.2456], ["C", 0.5, 0.3333, 0.2456], ["C", 0.6667, 0.6667, 0.2456], ["C", 0.8333, 0.0, 0.2456], ["C", 0.6667, 0.1667, 0.2456], ["C", 0.8333, 0.5, 0.2456], ["C", 0.0, 0.8333, 0.2456], ["C", 0.0, 0.3333, 0.2456], ["H", 0.1667, 0.6667, 0.2702], ["H", 0.3333, 0.0, 0.2702], ["H", 0.1667, 0.1667, 0.2702], ["H", 0.3333, 0.5, 0.2702], ["H", 0.5, 0.8333, 0.2702], ["H", 0.5, 0.3333, 0.2702], ["H", 0.6667, 0.6667, 0.2702], ["H", 0.8333, 0.0, 0.2702], ["H", 0.6667, 0.1667, 0.2702], ["H", 0.8333, 0.5, 0.2702], ["H", 0.0, 0.8333, 0.2702], ["H", 0.0, 0.3333, 0.2702], ["Ti", 0.9636, 0.5736, 0.8427], ["O", 0.019, 0.0387, 0.6672], ["O", 0.3, 0.8796, 0.7857], ["O", 0.15, 0.8285, 0.6654], ["O", 0.2137, 0.5374, 0.9103], ["Sm", 0.8422, 0.0062, 0.7015], ["O", 0.9831, 0.4955, 0.961], ["O", 0.1669, 0.8425, 0.9625], ["O", 0.7431, 0.5525, 0.9102], ["Ti", 0.4545, 0.8471, 0.6958], ["O", 0.3855, 0.1324, 0.8376], ["O", 0.9697, 0.6848, 0.8086], ["O", 0.5984, 0.9509, 0.7214], ["O", 0.5894, 0.7306, 0.851], ["Ti", 0.2249, 0.4707, 0.7507], ["O", 0.7186, 0.4261, 0.7806], ["O", 0.7968, 0.2106, 0.7236], ["O", 0.0509, 0.6462, 0.8799], ["O", 0.0589, 0.7597, 0.7515], ["O", 0.7691, 0.4501, 0.8467], ["O", 0.6722, 0.999, 0.914], ["O", 0.3007, 0.3914, 0.7228], ["O", 0.6774, 0.3263, 0.6673], ["Ti", 0.8225, 0.3317, 0.6892], ["O", 0.6305, 0.1945, 0.8226], ["O", 0.8221, 0.1712, 0.962], ["O", 0.8182, 0.3346, 0.9134], ["O", 0.4478, 0.3088, 0.7877], ["Ti", 0.9018, 0.351, 0.755], ["Sm", 0.7861, 0.2374, 0.8633], ["Ti", 0.1975, 0.4926, 0.8161], ["Ti", 0.5759, 0.8615, 0.8862], ["O", 0.5091, 0.0211, 0.9626], ["Ti", 0.5435, 0.3184, 0.7501], ["O", 0.551, 0.1569, 0.9009], ["Ti", 0.468, 0.5383, 0.869], ["O", 0.5001, 0.5111, 0.9625], ["O", 0.9649, 0.203, 0.8865], ["Sm", 0.2738, 0.0044, 0.7467], ["O", 0.2149, 0.5691, 0.7185], ["Sm", 0.7766, 0.7721, 0.9285], ["O", 0.4985, 0.9825, 0.6658], ["Sm", 0.3742, 0.2061, 0.8873], ["O", 0.8547, 0.8998, 0.8841], ["O", 0.6319, 0.5041, 0.728], ["Sm", 0.9942, 0.112, 0.7805], ["O", 0.3296, 0.6721, 0.6656], ["Sm", 0.0157, 0.3261, 0.9315], ["O", 0.0733, 0.5146, 0.7768], ["Ti", 0.9836, 0.0672, 0.8668], ["Ti", 0.2194, 0.6388, 0.8773], ["O", 0.3801, 0.4132, 0.9024], ["O", 0.1794, 0.3183, 0.8051], ["O", 0.1975, 0.68, 0.829], ["O", 0.3846, 0.8195, 0.879], ["Sm", 0.4322, 0.9508, 0.8288], ["Ti", 0.2271, 0.2039, 0.6973], ["O", 0.6651, 0.3273, 0.962], ["Ti", 0.13, 0.7121, 0.7868], ["O", 0.5003, 0.6732, 0.7096], ["O", 0.8078, 0.7815, 0.719], ["Sm", 0.8149, 0.6656, 0.7634], ["Ti", 0.6426, 0.1382, 0.9343], ["O", 0.3892, 0.2237, 0.7235], ["O", 0.3195, 0.1629, 0.6666], ["O", 0.1748, 0.0626, 0.7913], ["O", 0.1782, 0.1656, 0.8542], ["O", 0.3221, 0.157, 0.962], ["O", 0.3005, 0.531, 0.8535], ["Ti", 0.6131, 0.3461, 0.8175], ["O", 0.1696, 0.0189, 0.9059], ["O", 0.3485, 0.6584, 0.9625], ["O", 0.1031, 0.0786, 0.7255], ["O", 0.3289, 0.5811, 0.7848], ["O", 0.195, 0.3425, 0.6678], ["O", 0.0001, 0.9897, 0.9618], ["O", 0.5327, 0.68, 0.9073], ["O", 0.8176, 0.2099, 0.7827], ["Ti", 0.3811, 0.5409, 0.9372], ["O", 0.4933, 0.511, 0.6666], ["Ti", 0.6655, 0.0447, 0.7594], ["O", 0.046, 0.302, 0.7472], ["O", 0.8385, 0.6498, 0.9639], ["Ti", 0.2841, 0.2053, 0.8168], ["O", 0.492, 0.4101, 0.8465], ["O", 0.985, 0.4817, 0.6666], ["O", 0.2018, 0.3591, 0.9618], ["O", 0.8023, 0.9918, 0.7533], ["Sm", 0.0824, 0.6764, 0.7021], ["Ti", 0.1669, 0.9985, 0.9455], ["O", 0.8806, 0.4699, 0.7234], ["O", 0.8366, 0.1818, 0.6666], ["O", 0.6734, 0.8304, 0.9636], ["Ti", 0.3445, 0.5277, 0.6908], ["O", 0.3145, 0.8545, 0.7163], ["O", 0.8038, 0.6445, 0.6673], ["O", 0.5917, 0.9229, 0.795], ["O", 0.5453, 0.147, 0.7555], ["O", 0.8896, 0.0506, 0.8295], ["Ti", 0.6683, 0.6436, 0.6965], ["O", 0.0016, 0.422, 0.8391], ["Ti", 0.8077, 0.4804, 0.9373], ["Ti", 0.7027, 0.8764, 0.8218], ["O", 0.6432, 0.9879, 0.8539], ["O", 0.7779, 0.8003, 0.7977], ["O", 0.6777, 0.8294, 0.6673]]}, "definitions": "The barrier for holes is the channel's valence edge less the insulator's, and that for electrons is the insulator's conduction edge less the channel's. By our own rule, the glass's valence edge passes over one filled level for every 20 anions, which in oxides usually puts it 0.2 to 0.7 eV under the highest, and with nitrogen can put it further. Its conduction edge passes over up to as many empty levels that are spread over fewer than ten atoms.", "run_times": ["r²SCAN and HSE06 on the channel's crystal in our DFT code (8 atoms): 8 s on 16 vCPUs (Intel Xeon).", "melt, quench and vibrations of the glass with PET-MAD, 6 runs (97 atoms): 1,504 to 2,739 s each on 4 vCPUs (AMD EPYC).", "r²SCAN relaxation of the glass in our DFT code, 6 runs (97 atoms): 153 to 1,210 s each on 16 vCPUs (Intel Xeon).", "levels of the glass in our DFT code, once with HSE06 and twice with dielectric-dependent PBE0, 6 runs (97 atoms): 255 to 591 s each on 16 vCPUs (Intel Xeon).", "melt and quench of the insulator on the channel with PET-MAD, 10 runs (274 atoms): 869 to 2,784 s each on 16 vCPUs (AMD EPYC, Intel Xeon).", "r²SCAN relaxation of the stack in our DFT code, 10 runs (370 atoms): 229 to 608 s each on 16 vCPUs (Intel Xeon)."]}